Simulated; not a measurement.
{"material": "amorphous SiO₂/largely crystalline HfO₂ with an oxide layer of 50% Sn and 50% Te", "family": "dipole layers between amorphous silica and largely crystalline hafnia", "design": {"dopant": "Sn", "codopant": "Te", "share": 50}, "added_cations_1e14_per_cm2": {"Sn": 3.63, "Te": 3.63}, "method": "Learned potentials made this structure. NEP89 quenched the two films, and PET-MAD relaxed them, and then, with every mass set to 25 u, melted the middle of the stack at 5000 K, held it at 3200 K for 4.5 ps, cooled it to 1400 K in 9 ps and then to 100 K, and relaxed it. r²SCAN at 500 eV (PAW, Γ point, dipole correction) then relaxed it for up to 12 steps, towards 0.12 eV/Å. Atoms tagged 0 stayed where the potentials put them, and those tagged 2 moved as one body. The undoped stacks' and crystalline oxides' values were calculated beforehand in the DFT code, with the same PAW files. A threshold shift is the vacuum step of a blank, which is the same stack with a layer of HfO₂, less this stack's.", "check_against_measurements": "This method missed its check: for six elements, differences between mean shifts were 0.32 V off, where 0.25 was allowed and predicting no change gives 0.44. That supports a large change's direction, and not its size. The other quantities are unchecked. No measured shift was compared for Sn. No measured shift was compared for Te.", "limits": "There is no silicon channel, gate metal or fixed charge, and the layer was put at the interface by hand. The potentials have no explicit long-range electrostatics. PET-MAD's energies favour large dipoles more than r²SCAN's do, so it probably exaggerates differences between layers. The slab's free faces can set its gap. The melt's height is fixed by an assumed volume for each oxide, which the added thickness mostly repeats.", "note": "This is one small glass. Its step scatters from glass to glass by 0.6 to 1.2 V, depending on the layer, so only the mean of many is a prediction. A state's shares are as the DFT code divides it among the atoms, and another division would give other shares.", "zero_of_the_shifts": "The blank only adds HfO₂ to HfO₂, which should shift nothing, yet its vacuum step lies 0.26 ± 0.05 V from that of the stack with no layer, for an unknown cause. So the zero of these shifts is unsure by about that much, and those from the blank were mostly more negative than the measured ones.", "threshold_shift_of_all_cells_V": {"mean": -0.39, "standard_error": 0.078, "cells": 126, "mean_from_the_stack_with_no_layer": -0.134}, "r2SCAN": {"vacuum_step_hafnia_less_silica_eV": -0.241, "slab_gap_eV": 3.088, "highest_filled_state_shares": {"O": 0.85, "Si": 0.0, "Hf": 0.03, "Te": 0.12, "Sn": 0.01}, "lowest_empty_state_shares": {"O": 0.51, "Si": 0.03, "Hf": 0.03, "Te": 0.32, "Sn": 0.12}, "threshold_shift_V": -1.343, "largest_force_left_eV_per_angstrom": 0.087, "dopants": {"Sn": {"effective_coordination_number": 5.58, "oxygen_bond_angstrom": 2.062, "share_of_its_oxygens_on_Si": 0.17, "share_of_its_oxygens_on_Hf": 0.65}, "Te": {"effective_coordination_number": 3.12, "oxygen_bond_angstrom": 1.91, "share_of_its_oxygens_on_Si": 0.15, "share_of_its_oxygens_on_Hf": 0.54}}, "Si_O_Si_bridges": 45, "oxygens_on_one_Si": 6, "O_O_bonds": 0}, "structure_from_the_learned_potentials": {"cell_angstrom": [10.5, 10.5, 30.0], "elements": "O O Si O O O O Si O O O Si O O O Si O Si Si O O O O O O O Si O Si Si O O O Si O O Si O Si O Si O O O O Si O O Si O Si O O O O Si O O Si O O Si Si O O Si Si O Si Si O O O Hf O Hf O Hf Hf Hf Hf Hf O O O O O Hf O O O O O O O Hf O Hf O Hf O Hf O O Hf O Hf O Hf O O O Hf O O O O Hf O O O O O Hf O Hf Hf O O O Hf O Hf O O O O Hf O Hf O O O O Te Te O O O O O O Sn O O O O Sn O O Sn Sn O O O O Te Te", "tags": "011101100111100111110100110110010101000001100110000011000111101100001101111222121222221211121211222122211122121111222122121211211211111122222121111111111111111111111111", "positions_angstrom": [[8.967, 6.445, 8.453], [10.409, 1.091, 13.228], [2.606, 3.003, 11.702], [4.901, 6.806, 10.009], [9.405, 0.626, 8.339], [8.284, 5.768, 12.663], [9.351, 4.757, 10.582], [9.169, 3.607, 6.584], [5.308, 5.463, 5.625], [7.259, 0.621, 13.098], [4.112, 0.858, 17.226], [7.479, 7.123, 12.175], [3.929, 8.211, 12.07], [7.286, 8.563, 8.217], [1.901, 3.538, 7.866], [0.93, 0.498, 12.134], [8.484, 0.471, 10.813], [2.053, 4.392, 9.204], [9.607, 10.458, 9.789], [2.856, 9.512, 10.002], [4.008, 9.13, 7.706], [3.642, 4.693, 9.355], [6.119, 5.39, 8.058], [0.86, 5.498, 9.126], [4.337, 0.219, 11.772], [8.18, 2.958, 12.127], [3.455, 10.267, 8.701], [5.685, 7.0, 18.919], [3.221, 9.549, 11.587], [6.698, 5.622, 6.506], [3.082, 10.198, 5.544], [0.444, 0.373, 10.592], [2.336, 0.606, 7.877], [7.353, 9.772, 14.052], [7.866, 4.524, 6.159], [2.103, 1.588, 12.167], [9.377, 0.523, 6.712], [7.292, 7.122, 6.15], [1.704, 3.716, 6.263], [3.676, 7.601, 5.41], [1.979, 0.696, 6.282], [1.829, 9.664, 12.438], [5.951, 6.628, 12.371], [3.804, 6.419, 7.59], [4.608, 0.813, 9.224], [2.81, 5.346, 13.453], [6.355, 1.762, 10.867], [8.884, 2.026, 6.26], [8.414, 7.812, 9.127], [9.402, 3.874, 8.169], [4.685, 5.792, 8.781], [0.396, 0.261, 6.135], [1.667, 3.573, 10.541], [1.704, 6.398, 13.971], [2.661, 4.949, 5.7], [9.754, 5.168, 9.074], [0.123, 4.007, 5.902], [9.34, 1.638, 18.642], [7.637, 1.449, 11.773], [2.301, 3.812, 13.118], [7.786, 7.422, 10.603], [7.172, 8.71, 6.583], [8.981, 4.382, 12.103], [4.101, 2.777, 11.178], [8.358, 9.813, 6.214], [4.127, 9.036, 6.089], [3.829, 6.07, 6.007], [2.122, 2.226, 5.706], [4.578, 6.841, 11.592], [4.83, 1.376, 10.747], [5.762, 9.239, 5.917], [9.598, 8.857, 9.492], [7.257, 2.769, 16.993], [7.557, 2.954, 19.138], [5.956, 9.637, 14.861], [3.941, 9.286, 23.055], [0.44, 5.405, 24.535], [2.188, 1.449, 24.158], [5.713, 5.591, 20.468], [7.437, 4.042, 23.065], [3.761, 2.463, 18.499], [2.19, 6.702, 24.163], [9.179, 5.452, 22.584], [7.441, 7.85, 24.59], [9.177, 0.201, 22.572], [0.439, 7.848, 24.586], [3.684, 1.435, 20.315], [0.439, 4.039, 23.06], [7.444, 9.589, 20.946], [2.373, 6.764, 18.758], [8.551, 5.142, 16.157], [5.692, 8.172, 22.774], [5.916, 5.656, 16.018], [2.188, 5.451, 22.58], [0.418, 9.527, 21.0], [0.458, 7.895, 18.594], [7.436, 2.597, 24.588], [7.438, 9.288, 23.055], [9.186, 2.926, 22.772], [9.155, 5.622, 20.442], [9.188, 8.172, 22.771], [0.438, 9.287, 23.057], [7.433, 0.155, 24.53], [0.453, 4.318, 20.95], [7.42, 8.34, 19.351], [7.554, 1.496, 20.568], [9.185, 1.451, 24.158], [5.687, 2.925, 22.774], [2.086, 0.153, 20.449], [5.69, 5.454, 22.582], [2.143, 3.866, 18.987], [4.044, 4.298, 20.802], [3.889, 8.154, 19.202], [9.312, 4.159, 18.983], [3.94, 0.152, 24.528], [2.19, 2.922, 22.769], [0.439, 2.595, 24.581], [9.264, 0.263, 20.448], [5.686, 0.202, 22.57], [3.939, 7.846, 24.586], [7.445, 4.205, 20.929], [2.189, 8.172, 22.771], [7.253, 0.22, 17.496], [5.69, 6.701, 24.168], [7.459, 6.83, 20.758], [8.988, 0.569, 16.725], [5.687, 1.448, 24.158], [7.174, 8.169, 17.194], [3.96, 6.768, 20.72], [0.431, 0.154, 24.528], [5.639, 0.576, 20.467], [0.485, 1.5, 20.65], [2.317, 5.485, 20.386], [9.276, 9.253, 19.053], [5.621, 9.581, 19.099], [2.038, 9.28, 18.88], [7.436, 5.405, 24.546], [9.188, 6.702, 24.167], [3.936, 2.594, 24.588], [3.939, 4.038, 23.062], [2.186, 0.199, 22.575], [8.557, 10.052, 15.084], [3.939, 5.404, 24.537], [4.135, 3.867, 17.055], [2.108, 0.174, 16.745], [0.111, 6.068, 15.131], [1.713, 1.659, 15.55], [9.308, 2.379, 15.508], [5.658, 2.187, 19.129], [3.829, 9.484, 20.902], [1.854, 1.372, 18.322], [0.354, 6.757, 20.232], [0.518, 2.706, 14.357], [6.574, 4.739, 18.688], [4.157, 8.439, 17.141], [3.957, 5.136, 14.561], [0.538, 6.997, 16.717], [0.402, 2.954, 19.308], [3.486, 5.718, 12.034], [8.813, 6.763, 18.63], [7.231, 6.185, 17.434], [5.673, 9.676, 16.854], [7.714, 8.435, 13.111], [0.862, 4.384, 15.593], [0.216, 10.089, 16.989], [10.144, 4.148, 13.211], [7.734, 3.57, 15.427], [4.062, 5.607, 16.415]]}, "structure_after_r2SCAN": {"cell_angstrom": [10.5, 10.5, 30.0], "elements": "O O Si O O O O Si O O O Si O O O Si O Si Si O O O O O O O Si O Si Si O O O Si O O Si O Si O Si O O O O Si O O Si O Si O O O O Si O O Si O O Si Si O O Si Si O Si Si O O O Hf O Hf O Hf Hf Hf Hf Hf O O O O O Hf O O O O O O O Hf O Hf O Hf O Hf O O Hf O Hf O Hf O O O Hf O O O O Hf O O O O O Hf O Hf Hf O O O Hf O Hf O O O O Hf O Hf O O O O Te Te O O O O O O Sn O O O O Sn O O Sn Sn O O O O Te Te", "tags": "011101100111100111110100110110010101000001100110000011000111101100001101111222121222221211121211222122211122121111222122121211211211111122222121111111111111111111111111", "positions_angstrom": [[8.967, 6.445, 8.453], [10.593, 1.115, 13.117], [2.711, 2.93, 11.609], [4.933, 6.777, 10.018], [9.405, 0.626, 8.339], [8.366, 5.708, 12.649], [9.416, 4.73, 10.586], [9.169, 3.607, 6.584], [5.308, 5.463, 5.625], [7.409, 0.593, 13.118], [4.508, 0.553, 17.118], [7.559, 7.044, 12.145], [3.946, 8.108, 12.072], [7.286, 8.563, 8.217], [1.901, 3.538, 7.866], [1.046, 0.434, 12.03], [8.565, 0.396, 10.825], [2.056, 4.401, 9.197], [9.65, 10.415, 9.76], [2.917, 9.471, 10.0], [4.008, 9.13, 7.706], [3.645, 4.691, 9.337], [6.119, 5.39, 8.058], [0.86, 5.498, 9.126], [4.472, 0.109, 11.753], [8.266, 2.911, 12.072], [3.455, 10.267, 8.701], [6.049, 6.614, 18.765], [3.306, 9.479, 11.582], [6.698, 5.622, 6.506], [3.082, 10.198, 5.544], [0.517, 0.27, 10.509], [2.336, 0.606, 7.877], [7.555, 9.676, 13.97], [7.866, 4.524, 6.159], [2.268, 1.451, 11.872], [9.377, 0.523, 6.712], [7.292, 7.122, 6.15], [1.704, 3.716, 6.263], [3.676, 7.601, 5.41], [1.979, 0.696, 6.282], [1.909, 9.607, 12.423], [6.028, 6.583, 12.377], [3.804, 6.419, 7.59], [4.608, 0.813, 9.224], [2.988, 5.144, 13.461], [6.444, 1.664, 10.857], [8.884, 2.026, 6.26], [8.414, 7.812, 9.127], [9.402, 3.874, 8.169], [4.685, 5.792, 8.781], [0.396, 0.261, 6.135], [1.721, 3.57, 10.532], [1.948, 6.24, 14.013], [2.661, 4.949, 5.7], [9.754, 5.168, 9.074], [0.123, 4.007, 5.902], [9.702, 1.272, 18.477], [7.733, 1.399, 11.766], [2.383, 3.643, 13.071], [7.798, 7.36, 10.567], [7.172, 8.71, 6.583], [9.079, 4.328, 12.112], [4.231, 2.751, 11.149], [8.358, 9.813, 6.214], [4.127, 9.036, 6.089], [3.829, 6.07, 6.007], [2.122, 2.226, 5.706], [4.646, 6.76, 11.609], [4.912, 1.313, 10.749], [5.762, 9.239, 5.917], [9.624, 8.824, 9.447], [7.448, 2.464, 16.841], [7.919, 2.546, 18.956], [6.188, 9.498, 14.798], [4.322, 8.781, 22.87], [0.82, 4.9, 24.35], [2.569, 0.945, 23.973], [6.081, 5.163, 20.298], [7.818, 3.537, 22.88], [4.143, 2.152, 18.431], [2.57, 6.197, 23.978], [9.56, 4.947, 22.398], [7.822, 7.345, 24.405], [9.558, -0.303, 22.387], [0.82, 7.343, 24.401], [4.045, 0.996, 20.164], [0.82, 3.534, 22.875], [7.856, 9.146, 20.776], [2.703, 6.404, 18.667], [8.828, 4.806, 16.016], [6.073, 7.667, 22.589], [6.206, 5.356, 15.86], [2.569, 4.946, 22.395], [0.788, 9.002, 20.745], [0.837, 7.575, 18.643], [7.817, 2.092, 24.403], [7.819, 8.783, 22.87], [9.566, 2.421, 22.586], [9.489, 5.176, 20.27], [9.569, 7.667, 22.586], [0.819, 8.782, 22.872], [7.814, -0.35, 24.344], [0.813, 3.831, 20.774], [7.785, 7.926, 19.195], [7.943, 1.062, 20.387], [9.566, 0.946, 23.972], [6.068, 2.42, 22.589], [2.474, -0.274, 20.294], [6.071, 4.949, 22.396], [2.492, 3.509, 18.829], [4.426, 3.819, 20.553], [4.247, 7.749, 19.051], [9.688, 3.76, 18.78], [4.321, -0.353, 24.343], [2.571, 2.418, 22.584], [0.82, 2.09, 24.396], [9.628, -0.147, 20.274], [6.067, -0.302, 22.385], [4.32, 7.342, 24.4], [7.831, 3.747, 20.75], [2.57, 7.667, 22.586], [7.578, -0.049, 17.369], [6.071, 6.196, 23.983], [7.81, 6.4, 20.615], [9.328, 0.213, 16.614], [6.068, 0.943, 23.973], [7.524, 7.847, 17.033], [4.341, 6.312, 20.558], [0.812, -0.35, 24.343], [6.021, 0.185, 20.326], [0.866, 1.044, 20.446], [2.672, 5.063, 20.236], [9.617, 8.946, 18.781], [5.997, 9.206, 18.966], [2.43, 8.938, 18.698], [7.817, 4.9, 24.36], [9.569, 6.198, 23.982], [4.317, 2.09, 24.402], [4.32, 3.534, 22.877], [2.567, -0.305, 22.39], [8.843, 9.86, 14.908], [4.32, 4.9, 24.352], [4.517, 3.554, 16.967], [2.474, -0.01, 16.474], [0.354, 5.922, 15.149], [2.094, 1.511, 15.337], [9.604, 2.119, 15.501], [6.024, 1.837, 19.057], [4.197, 9.026, 20.737], [2.226, 1.097, 18.094], [0.71, 6.291, 20.156], [0.747, 2.602, 14.341], [6.992, 4.387, 18.538], [4.53, 8.073, 17.015], [4.154, 4.791, 14.506], [0.878, 6.794, 16.7], [0.771, 2.542, 19.118], [3.627, 5.568, 12.04], [9.162, 6.392, 18.503], [7.548, 5.858, 17.269], [5.979, 9.404, 16.783], [7.858, 8.387, 12.982], [1.105, 4.229, 15.559], [0.647, 9.892, 16.698], [10.212, 4.05, 13.244], [8.001, 3.237, 15.308], [4.384, 5.284, 16.336]]}, "run_times": ["melt and quench of 2 cells with the learned potential PET-MAD, 64 runs (168 atoms): 2,907 to 5,144 s each on 4 vCPUs (AMD EPYC).", "r²SCAN relaxation, 128 runs (168 atoms): 144 to 926 s each on 16 vCPUs (AMD EPYC, Intel Xeon).", "HSE06 single point, 4 runs (168 atoms): 432 to 620 s each on 16 vCPUs (AMD EPYC)."]}